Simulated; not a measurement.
{"formula": "Ac2ZnPtO6", "space_group": "P2_1/c", "property": "Bader charges", "method": {"name": "r²SCAN, with Bader's analysis of the density", "program": "our DFT code", "known_error": "In our tests on over 100 crystals, our DFT code's and VASP's mean charges of an element differed by 0.01 e in the median, and by about 0.3 e at most, in perchlorates, where our DFT code's match a calculation with all the electrons."}, "notes": ["A Bader charge is not an oxidation state: in a salt it's usually smaller, and in an alloy it also counts how the atoms share the space.", "Our own script averages the atoms' charges, and gives any maximum of the density on a bond between two like atoms of a non-metal or metalloid to those atoms.", "The values leave out spin–orbit coupling.", "The remaining notes are on the crystal's structure and ground state.", "The gap of an oxide of Zn, Cd, In or tetravalent Sn in r²SCAN is often half the real one.", "With spin–orbit coupling a gap in r²SCAN is usually too narrow, so it needn't be nearer the real one than the gap without."], "values": {"mean_charges_e": {"Zn": 1.4, "Pt": 1.5, "Ac": 2.29, "O": -1.25}, "mean_basin_volumes_Å3": {"Zn": 8.1, "Pt": 12.0, "Ac": 20.2, "O": 11.8}}, "structure": {"cell": {"a": 5.748, "b": 5.679, "c": 9.888, "beta": 125.51}, "sites": [["Zn", "2a", 0, 0, 0], ["Pt", "2d", 0.5, 0, 0.5], ["Ac", "4e", 0.2547, 0.0242, 0.75], ["O", "4e", 0.1855, 0.0066, 0.2525], ["O", "4e", 0.2646, 0.7219, 0.0367], ["O", "4e", 0.315, 0.227, 0.0367]], "relaxed_in": "r²SCAN", "starting_structure": "a calculated one from the Alexandria database"}, "ground_state": {"method": "r²SCAN", "program": "our DFT code", "energy_above_hull_meV_per_atom": 0, "magnetic_order": "none"}, "run_times": {"this_property": ["Our DFT code, r²SCAN single point with Bader charges (20 atoms, 150 k-points): 24 s on 16 vCPUs (Intel Xeon)."]}}